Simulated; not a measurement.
{"formula": "Ti5Nb2Mo4", "space_group": "P-1", "property": "optical response and colour of a metal", "method": {"name": "r²SCAN", "program": "dft", "known_error": "In our tests on 21 metals, its reflectance near 633 nm missed the measured one by 4 percentage points in the median, but by 19 to 28 in copper, TiN and AuAl₂, and in an earlier test by 38 in VN."}, "notes": ["The spectrum is that of independent particles, without local fields or spin–orbit coupling. The free electrons' damping isn't calculated, but taken as 0.1 eV. The transitions between bands are smeared by 0.1 eV, and their lifetimes, which would smooth peaks and dips, are left out.", "A reflectance is a flat surface's at normal incidence, and the colour is that of its mirror reflection in daylight. They and ε are means over polarisations. The film is free-standing and has that mean ε, and the sunlight is AM1.5G. The sphere is far smaller than the wavelength, and a value for a range is a mean over photon energy.", "The lowest plasmon is taken as the first energy at which ε₁ rises through zero with an ε₂ under 2, or under 5 if that zero is sharp. The strongest peak of energy loss can lie far higher. Over 8 eV ε₁ often grazes zero, so the plasmon can be many eV wide, and another zero could have counted. Its energy hasn't been tested against measurement."], "values": {"unscreened_plasma_energy_of_free_electrons_eV": 3.91, "least_unscreened_plasma_energy_over_polarisations_eV": 3.64, "polarisation_of_plasmon_and_onset": "in the direction in which the crystal conducts best", "lowest_plasmon_eV": 10.1, "interband_onset_eV": null, "reflectance_percent": {"450 nm": 54, "550 nm": 59, "633 nm": 61, "650 nm": 62}, "permittivity_at_633_nm": {"ε1": -4.5, "ε2": 25}, "interband_ε2": {"0.5 eV": 137, "0.75 eV": 79, "1 eV": 54, "1.25 eV": 37, "1.5 eV": 29, "2 eV": 24, "3 eV": 17, "5 eV": 13}, "plasmonic_quality_−ε1/ε2_at_633_nm": 0.18, "colour_CIELAB": {"L*": 81, "a*": 0, "b*": 4, "C*": 4}, "sunlight_absorbed_by_an_opaque_piece_percent": 34, "daylight_through_a_10_nm_film_percent": 19, "width_of_hyperbolic_range_eV": 0.0, "absorption_of_a_small_sphere_in_water_um2_per_um3": {"400 to 700 nm": 13, "700 to 1350 nm": 3.7}, "mean_interband_ε2_from_800_to_2500_nm": 60}, "structure": {"cell": {"a": 2.86, "b": 6.76, "c": 9.522, "alpha": 93.28, "beta": 93.94, "gamma": 96.87}, "sites": [["Ti", "1a", 0, 0, 0], ["Ti", "2i", 0.0929, 0.8016, 0.4559], ["Ti", "2i", 0.4379, 0.1132, 0.2744], ["Nb", "2i", 0.3856, 0.2762, 0.8171], ["Mo", "2i", 0.1817, 0.6325, 0.913], ["Mo", "2i", 0.2712, 0.4564, 0.3615]], "relaxed_in": "r²SCAN", "starting_structure": "a calculated one from the Alexandria database"}, "ground_state": {"method": "r²SCAN", "program": "dft", "energy_above_hull_meV_per_atom": 78, "magnetic_order": "none"}, "notes_on_the_results": {"notes": ["The free electrons' plasma energy is 3.91 eV (4.2 nearly perpendicular to the bc plane, 3.9 at 11° from b and 3.6 at 12° from c). The plasmon is given for light polarised in the direction in which the crystal conducts best. That polarisation's ε₁ first rises through zero at 3.05 eV, but with an ε₂ of 15 that is too damped to count as a plasmon. The lowest zero that is sharp, or has little loss, is the plasmon at 10.10 eV.", "For light polarised in the direction in which the crystal conducts best, the ε₂ of the transitions between bands is already over 1 at 0.3 eV, the lowest energy that is looked at, so no onset is given. A clear window, in which it stays under 1 just above the plasmon, is looked for only where the plasmon lies under 5 eV.", "The absorption of a small sphere of it in water has no strong, clear peak between 0.5 and 5 eV, but rises to 34 μm² per μm³ by 5 eV. The sphere's plasmon needs ε₁ near −3.5 and a small ε₂.", "From 3.51 eV to 3.97 eV, ε₁ is negative for one polarisation and positive for another, and that is the widest of several such stretches. But to count as hyperbolic it has to be larger in size than ε₂ in both, and no such range is 0.05 eV wide. Within that stretch it comes nearest at 3.80 eV, where ε is −1.5 + 19i at 37° from c and 1.7 + 21i at 19° from b."]}, "run_times": {"this_property": ["r²SCAN single point with independent-particle optics (11 atoms, 360 k-points, 180-point k-mesh for the optics, 183 bands, k·p interpolation between the k-points): 64 s on 16 vCPUs (AMD EPYC)."]}}